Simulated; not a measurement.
{"formula": "Au4AlSn5", "space_group": "C2/m", "property": "relaxed structure and formation energy", "method": {"name": "r²SCAN", "program": "dft", "known_error": "On alloys and other crystals with few anions or none in our tests, it missed measured formation enthalpies by 0.05 eV per atom and volumes by 1.5% on average. Its competing phases and elements may have used any of our builds. Put on one zero, their energies agreed within 0.13 meV per atom in nine of ten, but about one magnetic run in fifty ended in another state."}, "notes": ["The values with spin–orbit coupling rest on a further run, with no atom moved. All the others leave it out.", "The hull is built from a list of measured and predicted phases of these elements, in the same method. Most of those were relaxed by a learned potential and then loosely by DFT, which in a few left the potential's cell as it was.", "In our tests the cohesive energies of 22 transition metals missed by 0.4 eV per atom on average, and a compound carries its elements' errors in proportion.", "The states at the Fermi level are averaged over about 0.1 eV.", "A label such as Au1 counts that element's sites, in the structure's order.", "The formation energy is relative to fcc Au, fcc Al and grey Sn.", "Our list of phases has no other structure of this formula, so none was compared.", "r²SCAN puts grey tin, the reference for Sn, about 0.1 eV per atom too far below white tin, the metal (against the real difference in Mehl et al., arXiv:2010.07168). So a metal's formation energy can be about 0.1 eV too high for each Sn atom, as our fit to measured intermetallics also finds, with a wide scatter. That changes its energy above the hull only where elemental Sn is a competing phase."], "values": {"formation_energy_eV_per_atom": -0.046, "energy_above_hull_meV_per_atom": 126, "cohesive_energy_eV_per_atom": 3.4, "band_gap_eV": 0.0, "states_at_fermi_level_per_eV_per_atom": 0.36, "unenhanced_sommerfeld_coefficient_mJ_per_K2_per_mol_of_atoms": 0.85, "density_g_per_cm3": 9.69, "volume_Å3_per_atom": 24.14, "magnetic_order": "none", "formation_energy_with_spin_orbit_eV_per_atom": -0.054, "band_gap_with_spin_orbit_eV": 0.0, "states_at_fermi_level_with_spin_orbit_per_eV_per_atom": 0.36, "dimensions_of_bonding": 3, "is_polar": false, "nearest_neighbours_Å": {"Au–Al": 2.61, "Au–Sn": 2.76}, "neighbours": {"Au1": "1 Al at 2.61 Å, 5 Sn (1 at 2.76, 2 at 2.84 and 2 at 2.95 Å) and 2 Au at 3.07 Å", "Au2": "2 Al at 2.64 Å, 5 Sn (4 at 2.79 to 2.88 and 1 at 3.36 Å) and 3 Au (2 at 3.07 and 1 at 3.22 Å)", "Al": "6 Au (2 at 2.61 and 4 at 2.64 Å) and 4 Sn at 3.36 Å", "Sn1": "4 Au at 2.88 Å [square]", "Sn2": "4 Au (1 at 2.76, 1 at 2.84 and 2 at 2.95 Å) and 3 Sn (1 at 3.12 and 2 at 3.46 Å)", "Sn3": "4 Au (1 at 2.79, 2 at 2.84 and 1 at 3.36 Å), 1 Sn at 3.12 Å and 2 Al at 3.36 Å"}, "lowest_mixture_of_other_formulas": [{"formula": "Au2Sn3", "space_group": "Pnma", "share_of_atoms": 0.75, "formation_energy_eV_per_atom": -0.115, "structure_is_from": "our own calculations"}, {"formula": "AuAl2", "space_group": "Fm-3m", "share_of_atoms": 0.15, "formation_energy_eV_per_atom": -0.483, "structure_is_from": "the Materials Project"}, {"formula": "AuSn", "space_group": "P6_3/mmc", "share_of_atoms": 0.1, "formation_energy_eV_per_atom": -0.13, "structure_is_from": "the Materials Project"}], "energy_above_that_mixture_meV_per_atom": 126}, "structure": {"cell": {"a": 18.194, "b": 4.17, "c": 6.953, "beta": 113.74}, "sites": [["Au", "4i", 0.1517, 0, 0.0654], ["Au", "4i", 0.4724, 0, 0.1932], ["Al", "2a", 0, 0, 0], ["Sn", "2c", 0, 0, 0.5], ["Sn", "4i", 0.3159, 0, 0.1894], ["Sn", "4i", 0.3611, 0, 0.673]], "relaxed_in": "r²SCAN", "before_relaxation": {"source": "a calculated one from the Alexandria database", "space_group": "C2/m", "cell": {"a": 18.352, "b": 4.188, "c": 6.987, "beta": 112.21}, "sites": [["Au", "4i", 0.1518, 0, 0.0665], ["Au", "4i", 0.4714, 0, 0.1881], ["Al", "2a", 0, 0, 0], ["Sn", "2c", 0, 0, 0.5], ["Sn", "4i", 0.3159, 0, 0.1895], ["Sn", "4i", 0.3615, 0, 0.6672]]}}, "notes_on_the_results": {"notes": ["DFT reaches this structure both by itself and after a learned potential has taken the relaxation's first steps. No distortion of lower symmetry was looked for, except any that an order of spins or orbitals brings, so the crystal may be unstable against one.", "No lower state came from starting with parallel spins."]}, "run_times": {"relaxation_and_ground_state": ["The learned potential PET-MAD, first guess at the structure, which DFT may not use (10 atoms): 10 s on 4 vCPUs (Intel Xeon).", "r²SCAN single point, 3 runs (10 atoms): from 15 s (135 k-points, light settings) to 21 s (36 k-points, spin-polarised) on 4 vCPUs (Intel Xeon), summing to 56 s.", "r²SCAN single point, 3 runs (10 atoms): from 6 s (405 k-points) to 21 s (135 k-points, spin-polarised, light settings) on 16 vCPUs, summing to 41 s.", "r²SCAN relaxation, 3 runs (10 atoms): from 9 s (60 k-points, 5 steps) to 52 s (200 k-points, 10 steps) on 16 vCPUs (Intel Xeon), summing to 86 s.", "r²SCAN single point with band energies (10 atoms, 200 k-points, bands at 282 k-points): 21 s on 16 vCPUs (Intel Xeon).", "r²SCAN single point with density of states (10 atoms, 135 k-points, 1,080-point k-mesh for the density of states): 20 s on 16 vCPUs (Intel Xeon).", "r²SCAN+SOC single point with density of states (10 atoms, 135 k-points, 1,080-point k-mesh for the density of states): 32 s on 16 vCPUs (AMD EPYC).", "Together these used 58 vCPU-minutes."]}}